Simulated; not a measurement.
{"property": "capture of carriers at a defect's level", "host": "α-Al₂O₃", "formula": "Al2O3", "space_group": "R-3c", "defect": "C on a site of Al next to an interstitial H", "symbol": "C_Al–H_i", "level": "(+1/0)", "method": "Every value is calculated by DFT, and not measured, in our plane-wave PAW DFT code. Each is under its method's name: the screened hybrid HSE06; DD-r²SCAN, which is r²SCAN with a share of 1/ε∞ = 0.322 of unscreened exact exchange; the middle-range hybrid HISS; or plain r²SCAN, whose gap is too narrow. The cell has 190 sites, on r²SCAN's lattice, with one mean-value k-point and smooth cutoffs centred on 510 eV (HSE06 and HISS) and 540 eV (DD-r²SCAN and r²SCAN). Each charge's start came from a search of many sites, shapes and spins in r²SCAN and HSE06, on an earlier build. HSE06 relaxed those starts. To find two states that a downhill path joins, one charge's structure is then given the other charge and relaxed. Each method relaxed both states at those spins, and followed each along the line through the minima, with closed shells kept unpolarised. Lower electronic states were searched for at both minima's structures, and not at the other points. The points take a looser SCF tolerance than the default, which moved a test's energy by under 0.2 meV. Where the carrier leaves its orbital on the defect, the difference of the two curves is extended as a straight line. Levels have Kumagai and Oba's correction (Phys. Rev. B 89, 195205), and count from that method's own band edges. The ions beyond the cell are added, as a second vibration that a point charge displaces, to the relaxation energies, Huang–Rhys factors, light, barriers and cross-sections. Cross-sections follow Alkauskas, Yan and Van de Walle (Phys. Rev. B 90, 075202), on each method's anharmonic curves. All take HSE06's electron–phonon coupling with the bands within 26 meV of the edge, uncorrected for the cell's charge, and a point charge's Sommerfeld factor at HSE06's harmonic mean mass. That analysis is by our own code. There is no spin–orbit coupling, dispersion term, vibrational entropy or narrowing of the gap by vibrations.", "lab_check": {"result": "This kind missed most of the marks that were set before it was compared with measurements. Only its levels passed. The figures are HSE06's, mostly for Si, Ge and GaN, and no gate oxide or silicon nitride was checked.", "levels": "Passed in HSE06 and DD-r²SCAN, and missed in the other two. 55 of 57 were found, and missed by 0.13 eV on average (10% of the gap), and by up to 0.67. DD-r²SCAN's missed by 0.13, HISS's by 0.18 and r²SCAN's by 0.28. Differences within a host missed by 0.14 eV, which is 90% of their mean size, though those over 0.2 eV had the right sign in 93% of pairs. The only three in oxides (Ga₂O₃ and ZnO) were all about 0.4 eV too shallow (34 to 71% of their depth). HSE06's gaps of GaN and AlN are 8% too narrow, and the other hybrids' 5 to 16% too wide. Oxides' gaps may be further off.", "relaxation_energies": "Missed. 20 were too large by 0.17 eV on average (53% of the measured mean), as an offset and not a factor, and the other hybrids' were larger still. In GaN about 0.07 eV of that comes from how the measured ones are defined. Changes within a host were good to 28%, and those over 0.1 eV had the right sign in 96% of pairs. Ten phonon energies were 37% too low, largely as they leave out the ions beyond the cell.", "light": "Missed. All 16 energies were too low, by 0.45 eV on average (17%; DD-r²SCAN's missed by 12% and HISS's by 11%) and by up to 1.3 in ZnO, though changes over 0.2 eV within a host all had the right sign. Ten widths in GaN were within 11% on average, but their order was unreliable.", "cross_sections": "Missed badly. 30 of 44 got a value. The 16 that release under three times their relaxation energy were off by a median factor of 10, and by up to 10⁵. The other 14 were off by a median factor of about 6,000, and by up to 10¹⁰ or more, nearly all too low, as were all 7 at attractive centres.", "barriers": "Missed. The cross-sections' own had a value for only 11, which missed by 0.02 eV on average, or as much as their size. Of the 16 classical barriers on the curves, 8 were under 0.1 eV, and the rest were 0.12 to 2.3 eV. So a high barrier or a small cross-section here doesn't show that the real capture is slow."}, "known_error": "A random sample, of 69 levels of 25 defects, was repeated in HSE06 in a cell about twice as large, at one k-point. In gaps over 2 eV the levels moved by 0.3% of the gap on average, the relaxation energies by 1.5% of their mean and the barriers by 5% of theirs. In narrower gaps those were 1.3%, 7% and 27%, the last mostly in a few cases. Cross-sections typically moved under twofold, but at worst by over 10⁵ (in Ge). By the later, fuller set of those repeats, about one in nine distances between the minima, and one in seven Huang–Rhys factors, moved by 10% or more. Searching 26 crossings in all coordinates changed their barriers by about 20% of their mean, and lowered 5 by over 0.1 eV. In a small cell, VASP's HSE06 repeated 172 sums of the two relaxation energies to 0.3% of their mean in the wider gaps, and to 0.5% in the narrower. In one more it ended in another electronic state, and was 55% higher. A barrier that rests on an extended curve is rough. Searching 61 defects again, with three times the random moves, found a lower state at 7 of their 183 stable charges (4%).", "definitions": "Q is the mass-weighted distance along the straight line from the higher charge's minimum (x = 0) to the lower's (x = 1). A charge's relaxation energy is its energy at the other's structure above its own minimum. Its phonon energy is from the cell's curvature along Q about that minimum, and its Huang–Rhys factor counts the phonons in its relaxation. A barrier on the curves is the least classical energy at which the two states meet, with the carrier at its band's edge. Tunnelling or a crossing off the line can make a real activation energy far lower, and a repulsive centre's field adds to it. Marcus's is (released − λ)²/4λ, for the mean relaxation energy λ, where the two are within twofold. A capture is inverted if it releases more than the final charge's relaxation energy. Light's energies are vertical ones, between the level and that band's edge. They're given where they lie in the gap and both charges keep the carrier on the defect, and don't show that it glows. A width is at half height, for a Gaussian. It takes one vibration along the line for all those in the cell, and so is narrower than they would give wherever soft and stiff ones both take part. A cross-section is for direct capture by many phonons alone, into one final structure, and is the coefficient over √(3kT/m), with the density-of-states mass. It leaves out capture through excited or hydrogen-like states, other vibrations, Auger capture and light, so a real one can be far larger. The carrier is taken to be in its band, though many oxides trap holes by themselves. A host's atom between the sites, with an empty site beside it, has sometimes just swung aside by about 1 Å, with its bonds whole. A small v is a vacancy.", "notes_with_values_in_HSE06_unless_they_name_another_method": ["Some of these results are doubtful; see the notes after them."], "band_gap_eV": {"HSE06": 8.11, "DD-r²SCAN": 10.15, "HISS": 9.45, "r²SCAN": 7.15}, "level_above_valence_band_eV": {"HSE06": 4.57, "DD-r²SCAN": 5.82, "HISS": 5.34, "r²SCAN": 3.79}, "distance_between_the_minima_u½Å": {"HSE06": 2.46, "DD-r²SCAN": 2.52, "HISS": 2.55, "r²SCAN": 2.44}, "longest_move_of_an_atom_Å": {"HSE06": 0.33, "DD-r²SCAN": 0.35, "HISS": 0.35, "r²SCAN": 0.33}, "part_of_each_relaxation_energy_from_ions_beyond_the_cell_eV": 0.39, "states": [{"charge": 1, "net_spin_μB": 1, "structure_in_HSE06": "One H lies between the sites, with 1 O at 0.98 Å. One C lies between the sites, with 3 O at 1.38 to 1.39 Å. A 6-fold site of Al is empty, 1.39 Å from the H and 1.15 Å from the C. Those two atoms are 2.16 Å apart.", "relaxation_energy_eV": {"HSE06": 2.65, "DD-r²SCAN": 2.89, "HISS": 2.89, "r²SCAN": 2.6}, "phonon_energy_meV": {"HSE06": 54, "DD-r²SCAN": 56, "HISS": 55, "r²SCAN": 55}, "Huang_Rhys_factor": {"HSE06": 45.0, "DD-r²SCAN": 48.0, "HISS": 49.0, "r²SCAN": 44.0}}, {"charge": 0, "net_spin_μB": 0, "structure_in_HSE06": "One H lies between the sites, with 1 O at 0.99 Å. One C lies between the sites, with 3 O at 1.47 to 1.48 Å and 1 Al at 2.10 Å. A 6-fold site of Al is empty, 1.32 Å from the H and 1.44 Å from the C. Those two atoms are 2.34 Å apart.", "relaxation_energy_eV": {"HSE06": 2.55, "DD-r²SCAN": 2.71, "HISS": 2.68, "r²SCAN": 2.54}, "phonon_energy_meV": {"HSE06": 69, "DD-r²SCAN": 70, "HISS": 70, "r²SCAN": 69}, "Huang_Rhys_factor": {"HSE06": 35.0, "DD-r²SCAN": 37.0, "HISS": 36.0, "r²SCAN": 35.0}}], "electron_capture": {"reaction": "C_Al–H_i(+1) + e⁻ → C_Al–H_i(0)", "centre": "attractive", "energy_released_eV": {"HSE06": 3.54, "DD-r²SCAN": 4.33, "HISS": 4.1, "r²SCAN": 3.36}, "Marcus's_barrier_eV": {"HSE06": 0.09, "DD-r²SCAN": 0.21, "HISS": 0.16, "r²SCAN": 0.06}, "emitted_light_eV": {"HSE06": 0.99, "DD-r²SCAN": 1.62, "HISS": 1.42, "r²SCAN": 0.82}, "its_width_at_0_K_eV": {"DD-r²SCAN": 0.82, "HISS": 0.81}, "absorbed_light_that_frees_the_carrier_eV": {"HSE06": 6.19, "DD-r²SCAN": 7.22, "HISS": 6.99, "r²SCAN": 5.96}, "doubts_on_the_cross_section": "With the coupling at C_Al–H_i(+1) instead, HSE06 gives 4.9e-16 cm².", "direct_multiphonon_cross_section_at_300_K_cm²": {"HSE06": 1.4e-14, "DD-r²SCAN": 9.3e-17, "HISS": 5.2e-16, "r²SCAN": 3.7e-14}, "its_range_among_the_hybrids_in_decades": 2.2, "in_HSE06": {"coupling_eV_per_u½Å": 0.082, "coupling_taken_at": "C_Al–H_i(0)", "Sommerfeld_factor_at_300_K": 10.0, "coefficient_at_300_K_cm³_per_s": 2.6e-07, "cross_section_cm²": {"150 K": 1.9e-14, "450 K": 1.5e-14}, "its_activation_energy_near_300_K_eV": 0.0}}, "hole_capture": {"reaction": "C_Al–H_i(0) + h⁺ → C_Al–H_i(+1)", "centre": "neutral", "energy_released_eV": {"HSE06": 4.57, "DD-r²SCAN": 5.82, "HISS": 5.34, "r²SCAN": 3.79}, "Marcus's_barrier_eV": {"HSE06": 0.38, "DD-r²SCAN": 0.82, "HISS": 0.59, "r²SCAN": 0.15}, "emitted_light_eV": {"HSE06": 1.93, "DD-r²SCAN": 2.93, "HISS": 2.46, "r²SCAN": 1.19}, "its_width_at_0_K_eV": {"HSE06": 0.92, "DD-r²SCAN": 0.97, "HISS": 0.97, "r²SCAN": 0.88}, "absorbed_light_that_frees_the_carrier_eV": {"HSE06": 7.12, "DD-r²SCAN": 8.53, "HISS": 8.02, "r²SCAN": 6.33}, "direct_multiphonon_cross_section_at_300_K_cm²": {"HSE06": 6.5e-20, "DD-r²SCAN": 8.2e-24, "HISS": 1.4e-21, "r²SCAN": 1.1e-17}, "its_range_among_the_hybrids_in_decades": 3.9, "in_HSE06": {"coupling_eV_per_u½Å": 0.0079, "coupling_taken_at": "C_Al–H_i(+1)", "Sommerfeld_factor_at_300_K": 1.0, "coefficient_at_300_K_cm³_per_s": 5.2e-13, "cross_section_cm²": {"150 K": 5.5e-20, "450 K": 1.3e-19}, "its_activation_energy_near_300_K_eV": 0.03}}, "agreement_between_methods": {"the_level_lies": {"in the gap's upper half": "HSE06, DD-r²SCAN, HISS and r²SCAN"}, "the_lower_barrier_on_the_curves_is": {"the electron's": "HSE06, DD-r²SCAN, HISS and r²SCAN"}, "the_electron's_capture_is": {"inverted": "HSE06, DD-r²SCAN, HISS and r²SCAN"}, "the_hole's_capture_is": {"inverted": "HSE06, DD-r²SCAN, HISS and r²SCAN"}, "range_of_λ_among_the_hybrids_as_percent_of_its_mean": 7}, "atoms_in_HSE06": {"orbital_that_takes_the_carrier": "By Löwdin's projections at x = 0.5 and one k-point, which can make like atoms differ, it has 57% on C1 (mostly p), 6% on O2 (mostly p), 6% on O3 (mostly p) and 6% on O4 (mostly p), and 1% on the half of the atoms that is furthest from the defect.", "bonds_and_near_distances_that_change_most_Å_from_+1_to_0": ["Al4–C1 2.729 → 2.098", "O12–Al4 1.960 → 2.193", "Al4–O10 1.959 → 2.191", "Al4–O11 1.954 → 2.182", "O3–C1 1.383 → 1.481", "O2–C1 1.377 → 1.474"], "columns": "atom | place at x = 0, in Å from the defect's middle | move to x = 1, in Å | moments at x = 0 and 1, in μB | Bader charges likewise", "nearest_atoms": ["H1 | 0.09 -0.84 -0.78 | -0.01 0.06 0.04 | 0.00 0.00 | 0.64 0.64", "C1 | -0.03 0.43 0.96 | 0.00 -0.01 0.30 | 0.53 0.00 | 1.63 0.85", "O1 | 0.69 -0.96 -1.54 | -0.02 0.01 0.03 | 0.00 0.00 | -1.54 -1.55", "O2 | -0.68 1.62 0.73 | 0.00 0.03 0.06 | 0.09 0.00 | -1.43 -1.43", "O3 | 1.33 0.38 0.73 | 0.04 -0.03 0.06 | 0.09 0.00 | -1.43 -1.43", "O4 | -0.72 -0.74 0.67 | -0.03 -0.03 0.06 | 0.09 0.00 | -1.42 -1.42", "O5 | 0.70 1.72 -1.64 | 0.01 -0.01 0.00 | 0.00 0.00 | -1.70 -1.70", "O6 | -1.59 0.39 -1.65 | 0.00 0.01 0.00 | 0.00 0.00 | -1.70 -1.70", "Al1 | 2.35 -1.00 -0.68 | -0.03 0.02 0.03 | 0.01 0.00 | 2.59 2.59", "Al2 | -0.07 -2.41 -2.44 | 0.00 0.01 0.01 | 0.00 0.00 | 2.59 2.59", "Al3 | -0.09 0.47 -2.76 | 0.00 0.00 0.00 | 0.00 0.00 | 2.59 2.59", "O7 | 0.87 1.82 2.88 | 0.06 0.10 0.04 | 0.02 0.00 | -1.72 -1.73", "O8 | -1.74 0.49 2.86 | -0.12 0.00 0.04 | 0.02 0.00 | -1.72 -1.73", "O9 | 0.71 -1.10 2.88 | 0.06 -0.11 0.04 | 0.02 0.00 | -1.72 -1.73", "Al4 | -0.06 0.41 3.69 | 0.00 0.00 -0.33 | 0.03 0.00 | 2.59 2.57", "O10 | 1.40 0.41 5.00 | 0.02 -0.01 -0.02 | 0.00 0.00 | -1.72 -1.72", "O11 | -0.79 1.67 5.00 | 0.00 0.02 -0.03 | 0.00 0.00 | -1.72 -1.72", "O12 | -0.79 -0.86 5.00 | -0.02 -0.01 -0.02 | 0.00 0.00 | -1.72 -1.72"]}, "curves_in_HSE06": {"columns": "x | Q in u½Å | the cell's energy in eV above its own minimum, of C_Al–H_i(+1) | of C_Al–H_i(0). Brackets mark a point that the curve leaves out, as one charge's electrons are changing their state there or before it, and a dash one that wasn't obtained.", "points": ["-1.16 | -2.85 | 2.603 | (6.653)", "-0.84 | -2.06 | 1.389 | 5.271", "-0.54 | -1.32 | 0.589 | 4.091", "-0.25 | -0.62 | 0.135 | 3.038", "0.00 | 0.00 | 0.000 | 2.151", "0.25 | 0.62 | 0.135 | 1.349", "0.50 | 1.23 | 0.547 | 0.670", "0.75 | 1.85 | 1.246 | 0.188", "1.00 | 2.46 | 2.252 | 0.000", "1.22 | 3.01 | 3.442 | 0.191", "1.39 | 3.42 | 4.515 | 0.635", "1.55 | 3.82 | (5.762) | 1.445", "1.71 | 4.20 | – | 2.656"]}, "host_crystal": {"primitive_cell_Å": ["-4.7596 0.0000 0.0000", "2.3798 -4.1219 0.0000", "-2.3798 1.3740 4.3321"], "supercell_matrix": [[-2, -3, -1], [0, 2, -1], [3, 0, -1]], "nearest_image_Å": 12.7, "means_over_directions_in_r²SCAN": {"optical_permittivity": 3.1, "static_permittivity": 10.1, "mean_longitudinal_optical_phonon_meV": 108}, "masses_of_one_band_and_valley_in_HSE06": {"electron": {"density_of_states": 0.38, "harmonic_mean": 0.38}, "hole": {"density_of_states": 2.1, "harmonic_mean": 0.9}}}, "notes_on_the_results": {"notes_with_values_in_HSE06_unless_they_name_another_method": ["In C_Al–H_i(+1), C has left its site.", "C_Al–H_i(+1) is never the lowest charge (a negative U), by at least 1.12 eV: +2 and 0 are equal at 3.44 eV from the valence band's edge.", "This C_Al–H_i(0) lies 2.25 eV above the lowest that was found at that charge, and so is metastable. The level between the two charges' lowest states is at 2.32 eV from the valence band's edge.", "In C_Al–H_i(0), C has left its site."]}, "run_times": ["HSE06 relaxation and search for lower electronic states in our DFT code, 4 runs (191 atoms): 20 to 30 s each on one H100.", "HSE06 in our DFT code: both charges' relaxations, the points of both curves, and the searches for lower electronic states (191 atoms): 176 s on one H100.", "HSE06 relaxation of the perfect supercell, and band edges in the primitive cell, in our DFT code (190 atoms): 22 s on one H200.", "HSE06 electron–phonon couplings with the band edges in our DFT code (191 atoms): 127 s on one H100.", "DD-r²SCAN in our DFT code: both charges' relaxations, the points of both curves, and the searches for lower electronic states (191 atoms): 245 s on one H100.", "DD-r²SCAN relaxation of the perfect supercell, and band edges in the primitive cell, in our DFT code (190 atoms): 14 s on one H200.", "HISS in our DFT code: both charges' relaxations, the points of both curves, and the searches for lower electronic states (191 atoms): 265 s on one H100.", "HISS relaxation of the perfect supercell, and band edges in the primitive cell, in our DFT code (190 atoms): 28 s on one H200.", "r²SCAN in our DFT code: both charges' relaxations, the points of both curves, and the searches for lower electronic states (191 atoms): 585 s on 32 vCPUs (AMD EPYC 9755).", "r²SCAN relaxation of the perfect supercell, and band edges in the primitive cell, in our DFT code (190 atoms): 12 s on 32 vCPUs (AMD EPYC)."]}